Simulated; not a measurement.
{"formula": "Rb3AuPo", "space_group": "P6_3/m", "property": "Mössbauer parameters", "of": {"nucleus": "197Au"}, "method": {"name": "r²SCAN+rVV10", "program": "dft", "known_error": "Those of linear gold(I) were 11 to 38% too small, and those of square-planar gold(III) up to 1.9 mm/s off, most of all where the measured one is near zero."}, "notes": ["Spin–orbit coupling is left out, which can move the gradients at and beside Au and Po. In our tests it moved some heavy elements' by next to nothing, and Bi's in Bi₂Se₃ by over half.", "The line was fitted to shifts from −1.47 to +2.45 mm/s, so one outside that range may be further off.", "The remaining notes are on the crystal's structure and ground state.", "Nearly all the compounds of Po from which the hull is built are copies of like elements' compounds, so a missing competing phase is likelier than usual."], "structure": {"cell": {"a": 9.648, "c": 5.344}, "sites": [["Rb", "6h", 0.3764, 0.0814, 0.25], ["Au", "2a", 0, 0, 0.25], ["Po", "2c", "1/3", "2/3", 0.25]], "relaxed_in": "r²SCAN+rVV10", "starting_structure": "a guess, made by putting other elements into another crystal's structure, with its cell estimated from like compounds, by learned potentials and a fit to DFT's volumes"}, "values": {"sites": {"Au": {"isomer_shift_mm_per_s": null, "quadrupole_splitting_mm_per_s": -5.01, "Vzz_1e21_V_per_m2": -47.2, "asymmetry": 0, "Vzz_axis": "along c (towards a neighbouring Au)"}}}, "ground_state": {"method": "r²SCAN+rVV10", "program": "dft", "energy_above_hull_meV_per_atom": 16, "magnetic_order": "none"}, "notes_on_the_results": {"notes": ["The parameters are for atoms at rest. Velocities are for the γ ray of 77.3 keV. The splitting has the sign of eQVzz, for the ground level's tabulated quadrupole moment Q of +547 mb (Stone, IAEA, INDC(NDS)-0833, 2021).", "At Au the isomer shift comes out as +5.72 mm/s.", "At Au, a coarser mesh of k-points changes the quadrupole splitting by 0.60 mm/s.", "By Löwdin's projections in the DFT code, Au's d orbitals hold 9.86 electrons, and dxy + dx²−y² − (dxz + dyz)/2 − dz² is +0.09, with z along the axis of Vzz. These counts move charge from anions to cations, so they compare only between sites with like neighbours, and to about 0.03 electron. A positive imbalance makes Vzz more positive, but uneven p orbitals, which aren't counted, often outweigh it.", "The isomer shift is against a source in Pt, from the density at the nucleus by a straight line that is fitted to the measured shifts of 12 sites. It misses those by nearly a fifth of their range, so the shift isn't given as a value.", "The remaining notes are on the crystal's structure and ground state.", "The crystal's relaxation began in space group P2_1/m with 10 atoms in the primitive cell, and ended within 0.03 Å of the higher symmetry of space group P6_3/m."]}, "run_times": {"this_property": ["r²SCAN+rVV10 single point with electric field gradients (10 atoms, 960 k-points): 88 s on 16 vCPUs (Intel Xeon).", "r²SCAN+rVV10 single point with electric field gradients on a coarser k-mesh as a check (10 atoms, 448 k-points): 91 s on 4 vCPUs (Intel Xeon).", "r²SCAN+rVV10 single point (10 atoms, 210 k-points): 44 s on 16 vCPUs (Intel Xeon).", "Together these used 41 vCPU-minutes."]}}